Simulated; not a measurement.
{"formula": "AgInSe2", "space_group": "I-42d", "property": "relaxed structure and formation energy", "method": {"name": "r²SCAN+rVV10", "program": "dft", "known_error": "On compounds with a large volume per atom in our tests, it missed measured formation enthalpies by 0.06 eV per atom and volumes by 1.7% on average. Its competing phases and elements may have used one too. Put on one zero, their energies agreed within 0.13 meV per atom in nine of ten, but about one magnetic run in fifty ended in another state."}, "notes": ["A learned potential took the relaxation's first steps, and DFT finished it. No distortion of lower symmetry was looked for, except any that an order of spins or orbitals brings, so the crystal may be unstable against one.", "The hull is built from a list of measured and predicted phases of these elements, in the same method. Most of those were relaxed by a learned potential and then loosely by DFT, which in a few left the potential's cell as it was.", "In our tests the cohesive energies of 22 transition metals missed by 0.4 eV per atom on average, and a compound carries its elements' errors in proportion.", "The formation energy is relative to fcc Ag, fcc In and trigonal Se.", "r²SCAN+rVV10 puts Cu's and Ag's filled d levels too high, so such a compound's gap is typically 0.6 to 1.1 eV too narrow, and can close."], "caution": "Some of these results are doubtful; see the notes after them.", "structure": {"cell": {"a": 6.117, "c": 11.803}, "sites": [["Ag", "4a", 0, 0, 0], ["In", "4b", 0, 0, 0.5], ["Se", "8d", 0.2555, 0.25, 0.125]], "relaxed_in": "r²SCAN+rVV10", "before_relaxation": {"source": "a measured one from the Crystallography Open Database", "space_group": "I-42d", "cell": {"a": 6.104, "c": 11.712}, "sites": [["Ag", "4a", 0, 0, 0], ["In", "4b", 0, 0, 0.5], ["Se", "8d", 0.2585, 0.25, 0.125]]}}, "values": {"formation_energy_eV_per_atom": -0.499, "energy_above_hull_meV_per_atom": 0, "cohesive_energy_eV_per_atom": 3.3, "band_gap_eV": 0.37, "gap_is_direct": true, "least_direct_gap_eV": 0.37, "density_g_per_cm3": 5.73, "volume_Å3_per_atom": 27.6, "magnetic_order": "none", "dimensions_of_bonding": 3, "is_polar": false, "nearest_neighbours_Å": {"In–Se": 2.6, "Ag–Se": 2.64}, "neighbours": {"Ag": "4 Se at 2.64 Å [AgSe₄ tetrahedron]", "In": "4 Se at 2.60 Å [InSe₄ tetrahedron]", "Se": "2 In at 2.60 Å and 2 Ag at 2.64 Å"}, "lowest_mixture_of_other_formulas": [{"formula": "AgIn3Se5", "space_group": "P1", "share_of_atoms": 0.75, "formation_energy_eV_per_atom": -0.6, "structure_is_by_analogy": true}, {"formula": "Ag2Se", "space_group": "P2_12_12_1", "share_of_atoms": 0.25, "formation_energy_eV_per_atom": -0.125, "structure_is_from": "the Materials Project"}], "energy_above_that_mixture_meV_per_atom": -18}, "measured": ["Measured at an unlisted temperature: a = 6.104 Å and c = 11.712 Å (Japanese Journal of Applied Physics 19, 85, 1980; COD 1509409). The relaxed volume is 1.2% larger. In the measured cell, the relaxed fractional coordinates put every atom within 0.02 Å of its measured place.", "The measured band gap is 1.24 eV, at 80 K, by optical absorption, on a single crystal, taken here to be of the form with space group I-42d (Bodnar, 2008).", "The measured longitudinal speed of sound is 3.3 km/s, by ultrasonic resonance interference, on a polycrystal (Qiu et al., Advanced Science, 2017).", "The measured transverse speed of sound is 1.51 km/s, by ultrasonic resonance interference, on a polycrystal (Qiu et al., Advanced Science, 2017).", "The measured thermal conductivity of the lattice is about 0.99 W/(m K), at 300 K, by the laser flash method, on a polycrystal (Qiu et al., Advanced Science, 2017).", "The measured highest infrared-active phonon that isn't an LO mode is 219 cm⁻¹, the highest seen with light polarised across c, at room temperature, by far-infrared reflectivity, on a single crystal (Nikolic et al., Fizika, 1978).", "A measured gap includes the effects of vibrations and of spin–orbit coupling, which usually narrow it, and an optical one is lower again by the exciton's binding. Where the gap is indirect, a value that isn't said to be direct or indirect may be the lowest direct gap.", "Measured: band gap 1.24 eV (chalcopyrite).", "Measured: band gap 1.18 eV.", "Measured: band gap 1.24 eV (chalcopyrite, direct).", "Measured: band gap 1.2 eV.", "Measured: cohesive energy 3.122 eV per atom (heat of atomization).", "Measured: cohesive energy 3.122 eV per atom (mass spectrometry).", "Measured: density 5.81 g/cm³ (chalcopyrite, X-ray).", "Measured: formation enthalpy -241.8 kJ/mol.", "Measured: volume 27.00 Å³/atom (diffraction).", "Measured: volume 27.27 Å³/atom (diffraction)."], "notes_on_the_results": {"notes": ["With a gap as narrow as this crystal's, r²SCAN+rVV10 can put the wrong valley lowest, as it does in Ge.", "Through its 4 Se, Ag shares corners with 4 Ag (Ag–Se–Ag 107°) and 8 In. Through its 4 Se, In shares corners with 8 Ag and 4 In (In–Se–In 110°).", "Another structure of this formula, one from the Materials Project in space group Pna2_1, lies 3 meV per atom above the crystal, which counts as a tie, and has nearly the same volume.", "The relaxed crystal is itself among the listed phases, one from the Materials Project, and the Materials Project or the COD lists a sample in its space group.", "No moments survive from a start with parallel spins.", "The band gap is direct, at Γ."]}, "run_times": {"relaxation_and_ground_state": ["r²SCAN+rVV10 single point, 5 runs (8 atoms): from 6 s (75 k-points, spin-polarised, light settings) to 20 s (200 k-points) on 4 vCPUs, summing to 59 s.", "r²SCAN+rVV10 relaxation (8 atoms, 75 k-points, 5 steps): 15 s on 4 vCPUs (Intel Xeon 6975P-C).", "r²SCAN+rVV10 single point with band energies, 3 runs (8 atoms, 5×5×5 k-mesh): from 12 s to 35 s (both of those: bands at 3 k-points) on 4 vCPUs, summing to 62 s.", "Together these used 9.1 vCPU-minutes."]}}